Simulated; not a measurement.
{"formula": "ZrRuPdGa", "space_group": "I-4m2", "property": "electric field gradients and quadrupole couplings", "method": {"name": "r²SCAN", "program": "our DFT code", "known_error": "In our tests on 74 crystals, 83 quadrupole couplings of various elements lay typically 10% from the measured ones, and within 25% four times in five, though small ones can be far off."}, "notes": ["The gradients are for atoms at rest. Vzz is the tensor's principal value of largest size. A coupling is the size of eQVzz/h, for the isotope's tabulated quadrupole moment Q (Stone, IAEA, INDC(NDS)-0833, 2021).", "The gradient at Pd is what is left of large parts that cancel. In our repeats of gradients over 0.3 × 10²¹ V/m² that passed our other checks, our DFT code's and VASP's sizes differed by over a quarter at 3 of 36 sites of Pd and 12 of 55 of Pt."], "caution": "Some of these results are doubtful; see the notes after them.", "structure": {"cell": {"a": 4.239, "c": 7.043}, "sites": [["Zr", "2a", 0, 0, 0], ["Ru", "2c", 0, 0.5, 0.25], ["Pd", "2d", 0, 0.5, 0.75], ["Ga", "2b", 0, 0, 0.5]], "relaxed_in": "r²SCAN", "starting_structure": "a calculated one from the Alexandria database"}, "values": {"sites": {"Zr": {"Vzz_1e21_V_per_m2": -0.22, "asymmetry": 0.0, "isotope": "91Zr", "quadrupole_coupling_size_MHz": 0.95, "highest_NQR_line_MHz": 0.285}, "Ru": {"Vzz_1e21_V_per_m2": 2.25, "asymmetry": 0.0, "isotope": "101Ru", "quadrupole_coupling_size_MHz": 25.0, "highest_NQR_line_MHz": 7.51}, "Pd": {"Vzz_1e21_V_per_m2": 3.08, "asymmetry": 0.0, "isotope": "105Pd", "quadrupole_coupling_size_MHz": 49.1, "highest_NQR_line_MHz": 14.7}, "Ga": {"Vzz_1e21_V_per_m2": 0.59, "asymmetry": 0.0, "Vzz_axis": "along c", "isotope": "69Ga", "quadrupole_coupling_size_MHz": 2.46, "highest_NQR_line_MHz": 1.23}}}, "ground_state": {"method": "r²SCAN", "program": "our DFT code", "energy_above_hull_meV_per_atom": 42, "magnetic_order": "none"}, "notes_on_the_results": {"notes": ["By Löwdin's projections, Ga's p orbital along the axis of Vzz holds 0.84 electrons, and the two across it 0.81 each on average. These counts move charge from anions to cations, so they compare only between sites with like neighbours, and to about 0.03 electron. In our tests an imbalance of under 0.2 electron followed the gradient poorly.", "At Zr, Ru and Pd, a coarser mesh of k-points may change the gradient by up to a quarter, or by 0.04 × 10²¹ V/m² where it is small."]}, "run_times": {"this_property": ["Our DFT code, r²SCAN single point with electric field gradients (4 atoms, 16,000 k-points): 28 s on 16 vCPUs (AMD EPYC).", "Our DFT code, r²SCAN single point with electric field gradients (4 atoms, 19×19×19 k-mesh): 47 s on 4 vCPUs (AMD EPYC).", "Our DFT code, r²SCAN single point (4 atoms, 3,456 k-points): 33 s on 4 vCPUs (AMD EPYC).", "Together these used 13 vCPU-minutes."]}}